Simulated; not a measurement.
{"formula": "MoRh3Zn2", "space_group": "P4/mmm", "property": "orbital make-up of the electronic states", "method": {"name": "r²SCAN, with Löwdin's projections of the states", "program": "our DFT code", "known_error": "In our tests on 61 crystals, our DFT code and VASP agreed within 0.05 eV on a centre and 1 point on a share nine times in ten, but another choice of orbitals often changes a share by 10 to 60% of itself, and typically moves a centre by 0.1 eV, or by 0.3 for an early metal's d and 0.7 for a metal's p."}, "notes": ["Our DFT code projects the states on free atoms' orbitals, made orthogonal by Löwdin's method, and our own script averages over energy, so counts and shares are approximate.", "A shell's centre is the mean energy of the middle 80% of its filled states, over all its element's atoms, and its marks are the means around their 10% and 90% points. Its count includes its share of the bonds, so a formally empty shell has one too.", "In our tests against measurement (in arXiv:1505.05245 and arXiv:2007.11150), r²SCAN put the d states of Zn and Cd 1.6 to 3.2 eV too high.", "Energies are from the Fermi level, and states are counted down to −12 eV, or −17 for Mo 4d and Zn 3d. A shell may have gaps between its marks, so its centre is a mean and needn't be a level. Weight in a distant band can pull a mark far out, and the centre too.", "Densities of states are of both spins, and are converged to about 5%, except beside narrow peaks and in dips. Those at the Fermi level are averaged over about 0.1 eV, so beside a steep edge they take in its tail.", "The rest of the states lies in shells that aren't named, such as most elements' outer s, or in no orbital, as between the atoms. Most metals' empty p shells aren't projected on, so their neighbours' counts and shares take in part of that weight."], "structure": {"cell": {"a": 2.851, "c": 10.125}, "sites": [["Mo", "1a", 0, 0, 0], ["Rh", "1d", 0.5, 0.5, 0.5], ["Rh", "2h", 0.5, 0.5, 0.1767], ["Zn", "2g", 0, 0, 0.3422]], "relaxed_in": "r²SCAN", "starting_structure": "a calculated one from the Alexandria database"}, "values": {"filled_shells": {"Mo 4d": {"electrons_per_atom": 5.0, "centre_eV": -2.78, "lower_mark_eV": -4.9, "upper_mark_eV": -0.5}, "Rh 4d": {"electrons_per_atom": 8.5, "centre_eV": -2.53, "lower_mark_eV": -5.0, "upper_mark_eV": -0.7}, "Zn 3d": {"electrons_per_atom": 10.0, "centre_eV": -7.0, "lower_mark_eV": -7.4, "upper_mark_eV": -6.0}}, "states_at_the_fermi_level_per_eV_per_atom": 0.6, "mean_states_per_eV_per_atom_in_ranges_from_the_fermi_level": {"−1.5 to 0 eV": 1.06, "−0.3 to 0 eV": 0.66, "0 to 0.3 eV": 0.5, "0 to 1.5 eV": 0.49}, "shares_at_the_fermi_level_percent": {"Rh 4d": 53, "Mo 4d": 26, "Zn 3d": 1, "the rest": 19}, "states_at_the_fermi_level_per_eV_per_atom_of_its_element": {"Mo 4d": 0.95, "Rh 4d": 0.64, "Zn 3d": 0.021}}, "ground_state": {"method": "r²SCAN", "program": "our DFT code", "energy_above_hull_meV_per_atom": 25, "magnetic_order": "none"}, "notes_on_the_results": {"notes": ["Within 1.5 eV of the Fermi level the density of states, per eV and atom and averaged over about 0.1 eV, is highest (1.62) at −0.80 eV. Within 1.5 eV of the Fermi level it is lowest (0.34) at +0.50 eV."]}, "run_times": {"this_property": ["Our DFT code, r²SCAN single point with density of states (6 atoms, 576 k-points, 3,703-point k-mesh for the density of states): 30 s on 4 vCPUs (AMD EPYC)."]}}